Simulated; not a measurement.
{"formula": "Y2Ti2O7", "space_group": "Fd-3m", "property": "the elastic constants, and the bulk, shear and Young's moduli", "method": {"name": "small strains, starting from the crystal as relaxed in rVV10", "program": "VASP 6.6.1", "run_in": "rVV10", "as_run": ["VASP strained the relaxed crystal, in rVV10."], "in_general": "The cell is strained slightly along each independent direction, its atoms are relaxed, and the elastic constants are read from the stresses, in the ground state's own method and magnetic order. The moduli are Hill's means for a dense polycrystal at 0 K. They say how a perfect crystal gives at first, and nothing of when it yields or breaks. Our DFT code, VASP or ABINIT gives the forces and stresses, and our own scripts fit the constants to them. Outside our DFT code they also relax the atoms, and they correct VASP's stress for its cutoff."}, "notes": ["VASP strained the relaxed crystal, in rVV10."], "structure": {"origin_choice": 2, "cell": {"a": 10.193}, "sites": [["Y", "16c", 0, 0, 0], ["Ti", "16d", 0.5, 0.5, 0.5], ["O", "8a", 0.125, 0.125, 0.125], ["O", "48f", 0.4202, 0.125, 0.125]], "relaxed_in": "rVV10", "starting_structure": "a measured one from the Crystallography Open Database"}, "values": {"bulk_modulus_in_GPa": 187, "shear_modulus_in_GPa": 101, "Young's_modulus_in_GPa": 256}, "notes_on_the_results": {"notes": ["Elastic constants in GPa (atoms relaxed under strains of about 1%): C₁₁ = 332, C₁₂ = 114, C₄₄ = 95.2.", "A polycrystal, by Hill's mean: bulk modulus 187 GPa, shear modulus 101 GPa, Young's modulus 256 GPa, Poisson's ratio 0.27."]}, "run_times": {"this_calculation": ["The learned potential PET-OMat, finite-difference Hessian to precondition DFT's relaxation, 2 runs (22 atoms): 10 to 11 s each on 4 vCPUs (AMD EPYC).", "VASP, rVV10 relaxation in a fixed cell for the elastic constants, 2 runs (22 atoms, 4×4×4 k-mesh, 3 steps): 5.4 to 11 min each on 32 vCPUs (Intel Xeon).", "Together these used 8.8 vCPU-hours."]}}